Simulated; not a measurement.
{"formula": "YMnAlO5", "space_group": "Pbam", "property": "band gap", "method": {"name": "HSE06, without phonons or spin–orbit coupling", "program": "dft", "known_error": "In our tests on 44 magnetic insulators of 3d metals, HSE06 missed the measured gap, mostly an edge of absorption, by 0.7 eV on average, and was usually too wide."}, "notes": ["Whether the gap is direct is judged in the zone of the magnetic cell, which is twice as large as the crystal's primitive cell and folds its bands.", "Excitations within a partly filled d shell can absorb light far below this gap.", "The remaining notes are on the crystal's structure and ground state.", "r²SCAN+U can choose the wrong magnetic order, or give one to a crystal that really has none."], "structure": {"cell": {"a": 7.208, "b": 8.365, "c": 5.587}, "sites": [["Y", "4g", 0.1339, 0.331, 0], ["Mn", "4e", 0, 0, 0.2551], ["Al", "4h", 0.1067, 0.6419, 0.5], ["O", "4f", 0, 0.5, 0.2797], ["O", "4g", 0.1614, 0.0557, 0], ["O", "4h", 0.1587, 0.0704, 0.5], ["O", "8i", 0.1041, 0.791, 0.2521]], "relaxed_in": "r²SCAN+U (U = 1.7 eV on Mn)", "starting_structure": "a guess, made by putting other elements into another crystal's structure, and relaxing or resizing it with learned potentials"}, "values": {"band_gap_eV": 3.78, "gap_type": "indirect", "least_direct_gap_eV": 3.82, "sizes_of_the_largest_moments_within_atomic_spheres_μB": {"Mn": 2.6}}, "ground_state": {"method": "r²SCAN+U", "program": "dft", "energy_above_hull_meV_per_atom": 0, "band_gap_eV": 2.63, "magnetic_order": "antiferromagnetic"}, "run_times": {"this_property": ["HSE06 single point with band energies (64 atoms, 12 k-points, bands at 6 k-points, spin-polarised): 5.2 min on 32 vCPUs (AMD EPYC)."]}}